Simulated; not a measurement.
{"defect": "a vacancy of O", "passivant": "H and F", "place": "0.6 Å into the amorphous Al₂O₃ from interface 1, amorphous Al₂O₃ under amorphous SiO₂", "stack": "amorphous Al₂O₃ on amorphous SiO₂", "series": ["the passivants of one O vacancy (at O128, a vacancy of O) in a stack of amorphous Al₂O₃ on amorphous SiO₂, by the passivant"], "model": "The clean cell has 235 atoms and is 11.0 × 11.0 Å in the plane. It repeats 11 Å of amorphous Al₂O₃ and 13 Å of amorphous SiO₂, with no vacuum. The periodic stack has 11 Å of amorphous Al₂O₃ and 13 Å of amorphous SiO₂, with two abrupt interfaces and no hydrogen. Both glasses were melted and quenched together, with walls to keep their cations from mixing, on the learned potential NEP89, and then annealed on the learned potential PET-MAD, while a restraint kept the layers from polarising along the normal. This one was chosen from 8 that r²SCAN relaxed, by their energies, gaps, built-in fields and odd coordinations. r²SCAN aged it by keeping whichever of 140 local disturbances lowered it, and relaxed its atoms and its period at a fixed area. It is one model of many possible local structures.", "method": "Plane-wave PAW DFT in our DFT code, with waves that fade out about a cutoff of 510 eV and end at 561, the one k-point (¼, ¼, ¼) and 0.01 eV of Gaussian smearing. The meta-GGA r²SCAN and the screened hybrid HSE06 each relaxed all the atoms, at a fixed lattice. The learned potential PET-MAD, which knows no charge, relaxed 44 starts of the bare defect and 58 with the passivant, and proposed their forms. Rough neutral single points, and then the relaxed states' orbitals, suggested which charges could be stable with the Fermi level between about -0.5 and 7.0 eV on HSE06's scale below. No charge past ±4 was tried, nor past ±2 in a cell that differs from the clean one only by an O atom or an added H. r²SCAN relaxed the likeliest forms, and any that were built by rule, with the charge +2, +1 or 0 when bare and +2, +1 or 0 with the passivant. In each charge that the bare defect or the passivated one held, it also relaxed any new form among the lowest two that another learned potential found from those forms and 32 or more distortions. For the bare and the passivated defect that search had two rounds, whose starts and forms are counted together, repeats included. The second had more and other distortions, and handed up to twice as many forms to r²SCAN. HSE06 relaxed the lowest of them, and further starts. Each charge's lowest state was then solved again with a free spin and a search for lower electronic states. A charge counts only if it stays at the defect, and its periodic images are removed by this study's own solution of Komsa and Pasquarello's model for layered dielectrics. The single points are only of the charges that HSE06 holds. So small a cell can't show a shallow level. A layer's band edges are calculated apart, in the same functional on a k-mesh, and lined up by the potential at its inner atoms. They are the bulk material's, and lack a thin layer's confinement, though a monolayer's are those of the lone sheet. A crystal's have r²SCAN's shift from spin–orbit coupling, which nothing else has, and a glass's lie in the tails of its bands. No energy has vibrations or temperature.", "known_errors": "Against 10 measured activation energies of H₂'s reaction with dangling bonds and of the H's loss, with zero-point terms, HSE06 was 0.35 eV off on average (16% of their size). That missed our marks, but beat predicting no change between like cases. The others' mean misses were: HISS 0.36 eV (17%), r²SCAN 0.39 eV (18%). At the Si and Ge of a channel, its barriers counted from H₂ in the gas were on average 0.33 eV too low (21%), and its energies to free an H atom 0.48 eV too high (18%). Some of the measured barriers count from H₂ dissolved in the oxide, which could move that first error by 0.1 eV (6%) either way. Those are all in Si, SiGe, SiC or SiO₂, and no other material's, passivant's or step's energy was checked. r²SCAN's anharmonic X–H stretches were on average 2.6% from 12 measured ones, some of them on free surfaces. That failed our check, as it did no better between like cases than predicting no change. Against 10 measured levels of dangling bonds at Si and SiC under SiO₂, HSE06 was 0.58 eV off on average (28% of the gap). That failed our check, as it did no better between like cases than predicting no change. On Si its +1/0 levels were on average 0.31 eV too low (28%), and its 0/−1 levels 0.13 eV too high (12%). On SiC those of a C adatom over a second-layer C, which may not be the measured centre, were 2.01 eV too high (62%). Against 46 measured levels of main-group defects in bulk crystals, placed in the middle of such stacks' channels, HSE06 gave a value for 43, and was 0.13 eV off on average (7% of the gap). That missed our marks, but beat predicting no change between like cases. Against 24 measured levels of transition metals placed likewise, HSE06 was 0.18 eV off on average (13% of the gap). That passed our check. Against 9 measured levels in insulators, which are less surely assigned, HSE06 gave a value for 7, and was 0.54 eV off on average (8% of the insulator's calculated gap), mostly too low. That missed our marks, but beat predicting no change between like cases. Against 36 measured valence offsets at insulators, HSE06 was 0.73 eV off on average (36% of their size), mostly too low. That missed our marks, but beat predicting no change between like cases. HSE06's isotropic hyperfine couplings were a median of 22% from 9 measured ones. That missed our marks, but beat predicting no change between like cases. A 4×4 k-mesh moved r²SCAN's formation energies of seven defects by up to 0.03 eV (about 1%) in a stack on Si that is 12 Å wide, and a Si vacancy's by 0.18 eV (about 5%) in one of 11 Å. The search for forms had one round unless the method says two, and it can miss a lower one, above all in a glass. After one round, a harder search put some charge over 0.1 eV lower in r²SCAN in 18 of 70 random defects, by 0.55 eV on average (19% of those formation energies) and up to 1.3. After two, a third round did so in 8 of 50 others, by 0.47 eV on average (23% of those formation energies) and up to 1.0. A state with fewer than two unpaired electrons had our DFT code's light search for lower electronic states, and its standard one lowered none of 180 such states. In 139 defects, VASP's r²SCAN levels on the same structures differed by 0.02 eV on average (0.8% of the first layer's HSE06 gap). In 73 cases drawn at random, a wider search from another seed found a passivated form over 0.1 eV lower in r²SCAN for 21, by up to 3.44 eV (74% of its binding energy). In 69 cases, VASP's r²SCAN binding energy on the same structures differed by 0.03 eV on average (0.5%).", "notes": ["Bare: In charge +2 and +1 the atoms ended in different forms in HSE06 and r²SCAN, so part of their difference is one of structure.", "Bare: No vacancy was annealed. An ionic glass can close up around an ionised one, so charge +2 may reach lower forms, which would raise its levels. In two bulk cells of amorphous IGZO, anneals gained 0.5 to 0.9 eV, though much of that may have been the glass's own ageing.", "With the passivant: In charge +2 the atoms ended in different forms in HSE06 and r²SCAN, so part of their difference is one of structure.", "With the passivant: In HSE06's charge +2 the stack has rebonded well beyond the defect, and an atom over 5 Å away has moved by over 1 Å. Its energy and levels include that rearrangement."], "conventions": "Edges, levels and orbitals count from each functional's own valence edge of amorphous Al₂O₃, where that layer comes nearest to the bare defect. A built-in field makes that edge vary with depth, which moves any energy that changes the charge. A binding energy is what it takes to remove the passivant, and a reaction energy is negative where passivation gives energy off. An energy at an edge or at mid-gap has the Fermi level there in amorphous Al₂O₃, and each defect in its lowest held charge. Atoms keep their numbers in the clean stack, added ones follow those, and z runs across the layers. Each near atom is at its periodic image nearest the defect, so a bond may cross the cell's edge. An IAO charge is an atom's charge in our DFT code's intrinsic atomic orbitals.", "band_edges_eV": {"HSE06": {"amorphous Al₂O₃": {"valence": 0.0, "conduction": 5.44}, "amorphous SiO₂": {"valence": -0.52, "conduction": 6.95}}, "HISS": {"amorphous Al₂O₃": {"valence": 0.0, "conduction": 6.51}, "amorphous SiO₂": {"valence": -0.51, "conduction": 8.03}}, "TASK": {"amorphous Al₂O₃": {"valence": 0.0, "conduction": 6.12}, "amorphous SiO₂": {"valence": -0.52, "conduction": 7.97}}, "r²SCAN": {"amorphous Al₂O₃": {"valence": 0.0, "conduction": 4.37}, "amorphous SiO₂": {"valence": -0.51, "conduction": 5.85}}}, "binding_energy_eV": {"against a free H atom and a free F atom": {"with both in charge +2": {"HSE06": 8.55, "HISS": 8.78, "r²SCAN": 8.51}, "with both in charge 0": {"HSE06": 7.62, "HISS": 7.87, "r²SCAN": 8.04}, "at the valence edge": {"HSE06": 8.55, "HISS": 8.78, "r²SCAN": 8.51}, "at mid-gap": {"HSE06": 8.42, "HISS": 8.78, "r²SCAN": 8.04}, "at the conduction edge": {"HSE06": 7.62, "HISS": 7.87, "r²SCAN": 8.04}}}, "reaction_energy_at_mid-gap_eV": {"exchanging atoms with H₂ molecules and F₂ molecules": {"HSE06": -5.38, "HISS": -5.87, "r²SCAN": -4.85}, "from HF": {"HSE06": -2.47, "HISS": -2.83, "r²SCAN": -2.03}}, "effect on the gap of amorphous Al₂O₃": {"bare, it has a deep level in the gap; with the passivant, it has a deep level in the gap": ["HSE06", "HISS", "TASK", "r²SCAN"]}, "lowest_held_charges_as_the_Fermi_level_rises_through_that_gap": {"bare": {"HSE06": ["+2", "0"], "HISS": ["+2", "0"], "TASK": ["+2", "0"], "r²SCAN": ["+2", "0"]}, "passivated": {"HSE06": ["+2", "0"], "HISS": ["+2", "0"], "TASK": ["+2", "0"], "r²SCAN": ["+2", "0"]}}, "charge_transition_levels_eV": {"bare": {"+2/+1, which are never the lowest together in HSE06": {"HSE06": 3.28, "HISS": 3.98, "TASK": 2.38, "r²SCAN": 2.3}, "+2/0": {"HSE06": 2.65, "HISS": 3.36, "TASK": 1.93, "r²SCAN": 1.78}, "+1/0, which are never the lowest together in HSE06": {"HSE06": 2.03, "HISS": 2.73, "TASK": 1.49, "r²SCAN": 1.26}}, "passivated": {"+2/0": {"HSE06": 3.12, "HISS": 3.81, "TASK": 2.25, "r²SCAN": 2.02}}}, "agreement_of_the_functionals": {"spread_of_the_binding_energy_at_mid-gap": "0.74 eV, or 9% of HSE06's binding energy", "all_give_the_reaction_with_the_elements_one_sign": true}, "bare_at_mid-gap_in_HSE06": [{"charge": "0", "net_spin_moment_mu_B": 0, "atoms": [{"atom": "Si132", "bonds_angstrom": {"O110": 1.629, "O65": 1.64, "O208": 1.709, "Al38": 2.388}, "bond_angles_degrees": [93.9, 95.7, 102.0, 107.7, 107.9, 145.6], "iao_charge": 1.26, "iao_charge_in_the_clean_stack": 1.76}, {"atom": "Al38", "bonds_angstrom": {"O96": 1.769, "O98": 1.769, "O70": 1.776, "Si132": 2.388}, "bond_angles_degrees": [90.7, 92.7, 99.0, 102.4, 119.8, 154.8], "iao_charge": 0.99, "iao_charge_in_the_clean_stack": 1.34}], "distances_across_the_defect_angstrom": {"Si132–Al38": 2.39}, "largest_move_of_a_host_atom_angstrom": {"within 5 Å": 0.17, "beyond": 0.15}, "localised_orbitals": [{"eV": 1.46, "spin": "both", "filling": 1.0, "share_on_the_near_atoms": 0.94, "largest_shares": {"Si132": 0.34, "Al38": 0.23, "O110": 0.13, "O208": 0.09}}], "included_correction_for_periodic_images_eV": 0.0}], "passivated_in_HSE06": [{"charge": "+2", "net_spin_moment_mu_B": 0, "atoms": [{"atom": "H236", "bonds_angstrom": {"O224": 0.966}, "iao_charge": 0.42}, {"atom": "F237", "bonds_angstrom": {"Si132": 1.597}, "iao_charge": -0.52}, {"atom": "Si132", "bonds_angstrom": {"O110": 1.574, "O65": 1.594, "F237": 1.597, "O208": 1.656}, "bond_angles_degrees": [101.0, 108.3, 108.7, 109.6, 113.5, 114.8], "iao_charge": 1.85, "iao_charge_in_the_clean_stack": 1.76}, {"atom": "Al38", "bonds_angstrom": {"O98": 1.707, "O70": 1.752, "O96": 1.765, "O81": 1.897}, "bond_angles_degrees": [86.0, 100.4, 108.7, 114.1, 116.4, 126.9], "iao_charge": 1.37, "iao_charge_in_the_clean_stack": 1.34}, {"atom": "Al4", "bonds_angstrom": {"O171": 1.732, "O218": 1.802, "O207": 1.822, "O178": 1.839}, "bond_angles_degrees": [86.2, 96.9, 108.0, 118.3, 119.5, 121.1], "iao_charge": 1.38, "iao_charge_in_the_clean_stack": 1.36}, {"atom": "O224", "bonds_angstrom": {"H236": 0.966, "Si162": 1.706, "Al13": 1.817}, "bond_angles_degrees": [106.0, 108.8, 143.9], "iao_charge": -0.76, "iao_charge_in_the_clean_stack": -0.9}, {"atom": "Al8", "bonds_angstrom": {"O116": 1.816, "O118": 1.835, "O125": 1.857, "O207": 1.884, "O77": 1.986}, "iao_charge": 1.33, "iao_charge_in_the_clean_stack": 1.31}, {"atom": "O178", "bonds_angstrom": {"Al52": 1.789, "Al4": 1.839, "Al13": 1.867}, "bond_angles_degrees": [88.0, 130.0, 136.6], "iao_charge": -0.91, "iao_charge_in_the_clean_stack": -0.91}], "distances_across_the_defect_angstrom": {"Si132–Al38": 3.63}, "new_bonds_angstrom": {"Al13–O178": 1.87, "Al15–O217": 1.84, "Al18–O92": 2.06, "Al19–O106": 2.01, "Al19–O188": 1.85, "Al29–O92": 2.17, "Al32–O177": 1.99, "Al38–O81": 1.9, "Si132–F237": 1.6, "O224–H236": 0.97}, "broken_bonds_angstrom": {"Al4–O224": 2.65, "Al8–O178": 3.37, "Al20–O175": 3.11, "Al47–O116": 3.05, "Al49–O188": 2.5}, "largest_move_of_a_host_atom_angstrom": {"within 5 Å": 1.16, "beyond": 1.02}, "included_correction_for_periodic_images_eV": 0.5, "near_atoms_angstrom": {"F237": [0.14, 0.44, 0.28], "H236": [-1.14, -0.87, 0.35], "Si132": [0.27, 2.0, 0.58], "O224": [-1.01, -1.83, 0.34], "O57": [1.4, -2.07, 0.86], "Al38": [-0.89, 0.43, -2.47], "O98": [-2.09, 1.02, -1.41], "Si162": [0.03, -2.18, 1.64], "O208": [1.57, 2.39, -0.37], "O96": [-0.93, -1.33, -2.44], "O110": [-1.06, 2.74, 0.18], "O80": [-0.55, -1.14, 2.71], "O70": [0.52, 1.44, -2.7], "O65": [0.7, 2.18, 2.11], "Al13": [-1.72, -2.5, -1.2], "Al11": [2.33, -2.62, -0.47], "O218": [-3.16, -1.37, -0.92], "Al6": [-2.75, 2.28, -0.2], "O60": [2.05, -2.5, -2.2], "Al30": [0.42, -2.55, -3.02], "O194": [-0.43, -3.63, -1.71], "O171": [-3.07, -1.77, 2.08], "Al4": [-3.61, -2.32, 0.54], "O81": [-1.25, 0.75, -4.3], "O178": [-2.76, -3.74, -0.27], "O118": [3.16, -4.16, -0.35], "O207": [-5.31, -2.93, 0.3], "Al52": [-3.15, -5.44, -0.67], "O125": [4.59, -4.01, -2.43], "Al8": [4.96, -4.38, -0.65], "O116": [-4.7, -5.3, -1.44], "O77": [4.82, -5.43, 1.03]}}, {"charge": "0", "net_spin_moment_mu_B": 0, "atoms": [{"atom": "H236", "bonds_angstrom": {"Si132": 1.442}, "iao_charge": -0.15}, {"atom": "F237", "bonds_angstrom": {"Al38": 1.744, "Al13": 1.827}, "bond_angles_degrees": [97.7], "iao_charge": -0.51}, {"atom": "Si132", "bonds_angstrom": {"H236": 1.442, "O110": 1.592, "O65": 1.615, "O208": 1.675}, "bond_angles_degrees": [103.0, 106.4, 108.7, 109.0, 114.1, 115.1], "iao_charge": 1.51, "iao_charge_in_the_clean_stack": 1.76}, {"atom": "Al38", "bonds_angstrom": {"O98": 1.705, "O70": 1.725, "F237": 1.744, "O96": 1.811}, "bond_angles_degrees": [80.4, 100.0, 111.4, 114.4, 114.8, 124.7], "iao_charge": 1.37, "iao_charge_in_the_clean_stack": 1.34}], "distances_across_the_defect_angstrom": {"Si132–Al38": 3.27}, "new_bonds_angstrom": {"Al13–F237": 1.83, "Al36–O96": 1.94, "Al38–F237": 1.74, "Si132–H236": 1.44}, "largest_move_of_a_host_atom_angstrom": {"within 5 Å": 0.79, "beyond": 0.14}, "included_correction_for_periodic_images_eV": 0.0}], "hydrogen's_vibrations_in_r²SCAN": {"charge": "+2", "stretches_with_only_that_bond's_atoms_moving_per_cm": [{"bond": "O224–H236", "length_angstrom": 0.969, "with_H": {"harmonic": 3674, "anharmonic_fundamental": 3490}, "with_D": {"harmonic": 2675, "anharmonic_fundamental": 2576}}]}, "higher_forms_with_the_passivant": {"charge +2": {"HSE06": [{"eV_higher": 0.24, "net_spin_moment_mu_B": 0, "new_bonds_angstrom": {"Al13–O178": 1.88, "Al15–O217": 1.85, "Al18–O92": 2.13, "Al19–O106": 2.0, "Al19–O188": 1.94, "Al29–O92": 2.27, "Al32–O177": 1.98, "Al38–F237": 1.91, "Si132–F237": 1.68, "O224–H236": 1.0}, "broken_bonds_angstrom": {"Al4–O224": 2.76, "Al8–O178": 3.36, "Al20–O175": 2.93, "Al47–O116": 3.03}}], "r²SCAN": [{"eV_higher": 0.11, "net_spin_moment_mu_B": 0, "new_bonds_angstrom": {"Al13–O178": 1.87, "Al15–O217": 2.07, "Al19–O106": 2.06, "Al32–O177": 2.14, "Al38–F237": 1.87, "Si132–F237": 1.69, "O224–H236": 1.0}, "broken_bonds_angstrom": {"Al4–O224": 2.73, "Al8–O178": 3.29, "Al47–O116": 2.99}}, {"eV_higher": 0.42, "net_spin_moment_mu_B": 0, "new_bonds_angstrom": {"Al38–F237": 1.82, "O65–H236": 0.97, "O121–Si136": 1.72, "Si132–F237": 1.7}, "broken_bonds_angstrom": {"O65–Si136": 3.06}}, {"eV_higher": 0.45, "net_spin_moment_mu_B": 0, "new_bonds_angstrom": {"Al38–O81": 1.94, "O57–H236": 0.98, "Si132–F237": 1.63}}, {"eV_higher": 0.99, "net_spin_moment_mu_B": 0, "new_bonds_angstrom": {"Al38–F237": 1.92, "O65–H236": 0.98, "Si132–F237": 1.66}}]}, "charge 0": {"HSE06": [{"eV_higher": 0.16, "net_spin_moment_mu_B": 0, "new_bonds_angstrom": {"Al13–H236": 1.66, "Al36–O96": 1.98, "Al38–H236": 1.61, "Al38–F237": 2.07, "Si132–F237": 1.61}}], "r²SCAN": [{"eV_higher": 0.18, "net_spin_moment_mu_B": 0, "new_bonds_angstrom": {"Al13–H236": 1.66, "Al36–O96": 1.98, "Al38–H236": 1.6, "Al38–F237": 2.06, "Si132–F237": 1.61}}, {"eV_higher": 0.34, "net_spin_moment_mu_B": 0, "new_bonds_angstrom": {"Al11–F237": 2.03, "Al38–H236": 1.92, "Al38–F237": 1.77, "Si132–H236": 1.49}}, {"eV_higher": 0.49, "net_spin_moment_mu_B": 0, "new_bonds_angstrom": {"Al11–H236": 1.82, "Al13–O178": 1.89, "Al36–O96": 2.17, "Al38–O224": 2.07, "Al38–H236": 1.69, "Al38–F237": 1.98, "Si132–F237": 1.63}, "broken_bonds_angstrom": {"Al4–O224": 2.76, "Al8–O178": 3.3, "Al47–O116": 2.95}}, {"eV_higher": 1.81, "net_spin_moment_mu_B": 0, "new_bonds_angstrom": {"Al13–H236": 1.67, "Al36–O96": 1.83, "Al38–H236": 1.59, "Al38–F237": 1.67, "Al44–O175": 2.05, "O54–Si132": 1.81}, "broken_bonds_angstrom": {"Al36–O175": 2.8, "Al38–O96": 2.92}}, {"eV_higher": 3.19, "net_spin_moment_mu_B": 0, "new_bonds_angstrom": {"Al38–F237": 1.81, "O65–H236": 0.96, "Si132–F237": 1.83}, "broken_bonds_angstrom": {"O65–Si132": 2.49}}]}}, "charges_tried_and_not_held_with_the_passivant": {"r²SCAN": {"+1": "an electron lay in the stack's own empty states, wholly or in part"}}, "run_times": ["r²SCAN relaxation in our DFT code, 15 runs (234 to 235 atoms): 40 to 274 s each on 16 vCPUs (AMD EPYC, Intel Xeon).", "search of the defect's forms with the learned potential PET-MAD, 4 runs (234 to 236 atoms): 274 to 331 s each on 16 vCPUs (AMD EPYC).", "r²SCAN single point with a search for lower states in our DFT code, 5 runs (234 to 235 atoms): 67 to 225 s each on 16 vCPUs (AMD EPYC, Intel Xeon).", "r²SCAN rough single points on the proposed forms in our DFT code, 9 runs (234 to 236 atoms): 28 to 162 s each on 16 vCPUs (AMD EPYC, AMD EPYC 9755, Intel Xeon, Intel Xeon 6975P-C).", "relaxations with a learned potential, and not DFT, 10 runs (234 to 236 atoms): 7 to 28 s each on one shared H100.", "HSE06 relaxation in our DFT code (235 atoms): 16 s on one H200.", "HSE06 single point with a search for lower states in our DFT code (235 atoms): 25 s on one H200.", "HSE06 relaxation in our DFT code, 5 runs (234 atoms): 154 to 717 s each on 16 vCPUs (AMD EPYC, Intel Xeon).", "HSE06 single point with a search for lower states in our DFT code, 3 runs (234 atoms): 1,304 to 1,692 s each on 16 vCPUs (Intel Xeon).", "HISS single point with a search for lower states in our DFT code, 3 runs (234 atoms): 636 to 1,798 s each on 16 vCPUs (AMD EPYC, Intel Xeon).", "HISS single point with a search for lower states in our DFT code (235 atoms): 36 s on one H200.", "TASK single point with a search for lower states in our DFT code, 4 runs (234 to 235 atoms): 71 to 247 s each on 16 vCPUs (AMD EPYC, Intel Xeon).", "r²SCAN relaxation in our DFT code, 19 runs (235 to 236 atoms): 10 to 18 s each on one H100.", "r²SCAN single point with a search for lower states in our DFT code, 4 runs (236 atoms): 10 to 11 s each on one H100.", "HSE06 relaxation in our DFT code, 4 runs (236 atoms): 12 to 19 s each on one H100.", "HSE06 single point with a search for lower states in our DFT code, 2 runs (236 atoms): 26 to 27 s each on one H100.", "HISS single point with a search for lower states in our DFT code, 2 runs (236 atoms): 40 s each on one H100.", "TASK single point with a search for lower states in our DFT code, 2 runs (236 atoms): 10 to 11 s each on one H100.", "r²SCAN displacements of hydrogen in our DFT code (236 atoms): 209 s on 16 vCPUs (Intel Xeon 6975P-C)."]}